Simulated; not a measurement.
{"material": "amorphous SiO₂/largely crystalline HfO₂ with an oxide layer of 50% P and 50% Yb, at 3.6×10¹⁴ cations/cm²", "family": "thinner and thicker dipole layers between amorphous silica and largely crystalline hafnia", "design": {"dopant": "P", "codopant": "Yb", "share": 50, "cations": 4}, "added_cations_1e14_per_cm2": {"P": 1.81, "Yb": 1.81}, "method": "Learned potentials made this structure. NEP89 quenched the two films, and PET-MAD relaxed them, and then, with every mass set to 25 u, melted the middle of the stack at 5000 K, held it at 3200 K for 4.5 ps, cooled it to 1400 K in 9 ps and then to 100 K, and relaxed it. r²SCAN in VASP at 420 eV (PAW, Γ point, dipole correction) then relaxed it for up to 12 steps, towards 0.12 eV/Å. Atoms tagged 0 stayed where the potentials put them, and those tagged 2 moved as one body. A threshold shift is the vacuum step of a blank, which is the same stack with a layer of HfO₂, less this stack's. The learned potential is poor for open 4f shells, so it melted Lu in place of Yb, and only the DFT relaxation tells the two apart. There Yb is trivalent, with its 4f electrons held in the core, so their levels are left out of the gap. In trials with P alone, at eight cations a cell, no chain of bonds joined the silica to the hafnia in 3 of 16 cells. The shift of such a cell is that of two separate faces with the oxide between them, and not of a bonded gate stack. Our DFT code has no PAW file of Eu, Gd or Yb with 4f in the core, so VASP calculated these cells. The undoped ones are our DFT code's. The blank's layer has as many cations as this one. What HSE06 adds to the blank is taken from a blank with eight. No cell was tested for whether bonds still join the silica to the hafnia.", "check_against_measurements": "At this dose the method failed its check. With La, Al and Y, mean shifts from the blank were 0.165 V off, where predicting no shift gives 0.166, though the three came out in the measured order. From the stack with no layer, which wasn't the check's zero, they were 0.05 V off. The measured values were interpolated or scaled from other doses, and the other elements and quantities are unchecked at this one. No measured shift was compared for P. No measured shift was compared for Yb.", "limits": "There is no silicon channel, gate metal or fixed charge, and the layer was put at the interface by hand. The potentials have no explicit long-range electrostatics. PET-MAD's energies favour large dipoles more than r²SCAN's do, so it probably exaggerates differences between layers. The slab's free faces can set its gap. The melt's height is fixed by an assumed volume for each oxide, which the added thickness mostly repeats.", "note": "This is one small glass. Its step scatters from glass to glass by 0.6 to 1.2 V, depending on the layer, so only the mean of many is a prediction. A state's shares are of its weight inside VASP's PAW spheres, and another division would give other shares.", "zero_of_the_shifts": "The blank only adds HfO₂ to HfO₂, which should shift nothing, yet its vacuum step lies 0.21 ± 0.05 V from that of the stack with no layer, for an unknown cause. So the zero of these shifts is unsure by about that much, and those from the blank were mostly more negative than the measured ones. This layer's mean shift is negative from the blank and positive from the stack with no layer, so the calculation doesn't show which way it moves a threshold.", "threshold_shift_of_all_cells_V": {"mean": -0.205, "standard_error": 0.078, "cells": 126, "mean_from_the_stack_with_no_layer": 0.014}, "r2SCAN": {"vacuum_step_hafnia_less_silica_eV": -1.214, "slab_gap_eV": 4.387, "highest_filled_state_shares": {"Si": 0.0, "O": 0.92, "Hf": 0.06, "Yb": 0.02, "P": 0.0}, "lowest_empty_state_shares": {"Si": 0.0, "O": 0.14, "Hf": 0.86, "Yb": 0.0, "P": 0.0}, "threshold_shift_V": -0.759, "largest_force_left_eV_per_angstrom": 0.067, "dopants": {"P": {"effective_coordination_number": 3.92, "oxygen_bond_angstrom": 1.535, "share_of_its_oxygens_on_Si": 0.5, "share_of_its_oxygens_on_Hf": 0.25}, "Yb": {"effective_coordination_number": 5.28, "oxygen_bond_angstrom": 2.204, "share_of_its_oxygens_on_Si": 0.58, "share_of_its_oxygens_on_Hf": 0.5}}, "Si_O_Si_bridges": 43, "oxygens_on_one_Si": 10, "O_O_bonds": 0}, "structure_from_the_learned_potentials": {"cell_angstrom": [10.5, 10.5, 28.0], "elements": "Si O O O O O Si Si Si O O Si O O O O Si O Si O O Si Si O O O Si O O Si O O Si Si O Si O Si O O Si Si Si O O O O O Si O O O O O O O O O Si O O O Si O Si O Si O O O Si O Hf Hf Hf O O O O O O O O O O O O Hf Hf Hf O O Hf Hf Hf O Hf Hf O Hf Hf O O O O O Hf O O O Hf Hf O Hf O O O Hf O Hf O O O O O O O O Hf O O O O O O Hf Hf Hf O Hf O O O O O Yb O O O Yb O P O P O O", "tags": "111000101110100101011000000101000111100011001001010100101011011010010101222211222112211111121122212121211122111121112212211112222212212122211122111111111111", "positions_angstrom": [[9.462, 5.888, 11.416], [9.068, 5.593, 9.861], [4.692, 0.587, 10.039], [1.648, 9.165, 5.596], [3.771, 7.743, 5.218], [7.476, 1.032, 5.859], [3.592, 3.92, 11.93], [8.667, 5.42, 8.272], [6.866, 6.796, 12.74], [3.484, 5.39, 11.344], [5.51, 3.776, 15.335], [5.131, 8.196, 6.005], [10.241, 2.469, 11.0], [7.151, 5.95, 8.152], [3.136, 3.356, 7.161], [7.401, 8.415, 12.771], [9.757, 3.975, 6.25], [8.048, 5.823, 12.203], [4.71, 3.02, 7.133], [2.189, 3.148, 11.755], [1.496, 4.131, 9.471], [0.182, 9.459, 6.212], [2.316, 7.725, 5.914], [6.136, 0.165, 7.881], [9.752, 8.157, 5.874], [8.655, 4.036, 7.438], [6.038, 0.501, 6.321], [0.523, 0.904, 12.916], [9.465, 2.635, 5.444], [0.879, 3.637, 10.93], [4.958, 1.707, 6.195], [1.26, 6.576, 5.495], [10.224, 6.617, 6.06], [0.603, 0.058, 14.315], [3.319, 7.768, 12.555], [5.301, 2.126, 10.119], [6.564, 6.493, 14.313], [5.891, 5.716, 7.163], [1.317, 1.88, 8.463], [0.708, 3.971, 6.967], [6.198, 0.148, 9.488], [4.016, 6.941, 11.421], [0.189, 0.71, 8.622], [9.818, 6.382, 7.631], [6.398, 0.295, 12.766], [0.458, 9.828, 7.788], [9.933, 0.17, 5.496], [6.857, 1.579, 10.071], [9.016, 1.282, 6.212], [4.808, 3.072, 11.289], [6.062, 6.858, 5.989], [0.126, 0.182, 10.151], [9.345, 1.273, 7.833], [4.539, 5.926, 8.055], [3.731, 7.553, 9.921], [2.402, 7.455, 7.524], [8.797, 0.131, 11.927], [9.585, 5.311, 5.322], [10.163, 0.92, 11.529], [10.16, 7.261, 12.122], [4.741, 8.423, 7.576], [2.055, 0.098, 15.068], [5.616, 0.232, 14.186], [5.104, 2.772, 8.678], [7.391, 9.84, 11.923], [5.697, 9.625, 5.499], [1.774, 3.389, 8.032], [0.161, 4.854, 11.706], [5.662, 4.224, 6.563], [5.634, 6.766, 11.711], [3.788, 7.325, 8.331], [6.897, 9.492, 10.391], [4.419, 4.516, 22.342], [7.919, 9.769, 22.36], [6.169, 1.852, 21.246], [7.919, 0.737, 20.968], [2.706, 7.575, 18.956], [4.147, 10.247, 17.354], [6.171, 8.474, 22.73], [4.42, 3.263, 20.757], [7.923, 8.518, 20.775], [0.703, 7.436, 17.15], [4.18, 5.19, 17.123], [6.167, 5.664, 22.775], [6.166, 0.418, 22.782], [9.275, 7.523, 14.491], [6.268, 2.037, 19.144], [2.401, 6.166, 17.404], [4.621, 8.366, 17.98], [6.111, 5.434, 16.42], [6.139, 7.329, 19.157], [4.419, 0.736, 20.96], [9.637, 6.017, 17.398], [0.886, 3.495, 18.632], [4.419, 9.771, 22.357], [0.919, 0.737, 20.961], [0.919, 4.518, 22.348], [7.915, 3.404, 18.579], [4.421, 8.516, 20.774], [6.072, 0.943, 17.391], [7.918, 4.516, 22.346], [0.638, 9.012, 13.654], [2.669, 0.42, 22.778], [7.975, 1.846, 17.201], [1.311, 10.356, 17.783], [8.054, 4.835, 16.787], [2.671, 7.106, 21.255], [9.666, 3.224, 22.721], [9.746, 2.078, 19.093], [0.835, 2.235, 17.005], [4.306, 3.674, 18.67], [0.745, 8.696, 18.662], [9.672, 8.477, 22.731], [7.834, 8.384, 18.716], [6.184, 4.493, 18.366], [8.348, 7.592, 16.949], [7.92, 5.992, 20.962], [9.668, 1.855, 21.25], [4.526, 2.224, 17.273], [9.671, 7.108, 21.256], [2.671, 5.665, 22.775], [9.415, 9.763, 18.462], [6.427, 9.7, 18.231], [9.635, 7.252, 19.156], [2.624, 2.162, 18.948], [2.67, 3.225, 22.713], [0.914, 3.264, 20.764], [9.67, 0.42, 22.782], [2.669, 1.854, 21.244], [7.919, 3.265, 20.76], [9.584, 4.603, 18.87], [9.669, 5.665, 22.776], [0.921, 5.989, 20.961], [0.831, 4.914, 17.035], [0.92, 8.515, 20.774], [9.854, 0.888, 17.327], [0.919, 9.771, 22.356], [6.17, 7.107, 21.254], [6.168, 3.222, 22.715], [2.682, 1.199, 16.945], [2.546, 4.74, 18.959], [5.824, 7.452, 16.595], [4.42, 5.99, 20.957], [2.669, 8.477, 22.728], [6.635, 0.125, 15.477], [2.884, 8.466, 14.459], [4.819, 1.675, 14.216], [3.325, 7.701, 16.438], [3.02, 2.809, 15.464], [7.314, 8.341, 15.232], [3.963, 3.974, 13.509], [0.033, 7.529, 13.657], [1.187, 6.734, 14.187], [4.306, 3.063, 14.715], [9.906, 0.254, 15.372], [4.769, 9.406, 14.315]]}, "structure_after_r2SCAN": {"cell_angstrom": [10.5, 10.5, 28.0], "elements": "Si O O O O O Si Si Si O O Si O O O O Si O Si O O Si Si O O O Si O O Si O O Si Si O Si O Si O O Si Si Si O O O O O Si O O O O O O O O O Si O O O Si O Si O Si O O O Si O Hf Hf Hf O O O O O O O O O O O O Hf Hf Hf O O Hf Hf Hf O Hf Hf O Hf Hf O O O O O Hf O O O Hf Hf O Hf O O O Hf O Hf O O O O O O O O Hf O O O O O O Hf Hf Hf O Hf O O O O O Yb O O O Yb O P O P O O", "tags": "111000101110100101011000000101000111100011001001010100101011011010010101222211222112211111121122212121211122111121112212211112222212212122211122111111111111", "positions_angstrom": [[9.455, 5.863, 11.389], [9.077, 5.56, 9.844], [4.685, 0.561, 10.016], [1.648, 9.165, 5.596], [3.771, 7.743, 5.218], [7.476, 1.032, 5.859], [3.539, 3.888, 11.827], [8.667, 5.42, 8.272], [6.828, 6.744, 12.641], [3.451, 5.322, 11.155], [5.44, 3.788, 15.186], [5.131, 8.196, 6.005], [10.148, 2.487, 10.911], [7.151, 5.95, 8.152], [3.136, 3.356, 7.161], [7.311, 8.377, 12.659], [9.757, 3.975, 6.25], [8.042, 5.781, 12.17], [4.71, 3.02, 7.133], [2.15, 3.085, 11.657], [1.437, 4.151, 9.444], [0.182, 9.459, 6.212], [2.316, 7.725, 5.914], [6.136, 0.165, 7.881], [9.752, 8.157, 5.874], [8.655, 4.036, 7.438], [6.038, 0.501, 6.321], [0.445, 0.992, 12.848], [9.465, 2.635, 5.444], [0.826, 3.625, 10.89], [4.958, 1.707, 6.195], [1.26, 6.576, 5.495], [10.224, 6.617, 6.06], [0.519, 0.077, 14.191], [3.319, 7.607, 12.532], [5.3, 2.099, 10.106], [6.508, 6.474, 14.207], [5.891, 5.716, 7.163], [1.317, 1.88, 8.463], [0.708, 3.971, 6.967], [6.188, 0.124, 9.467], [4.002, 6.852, 11.346], [0.189, 0.71, 8.622], [9.818, 6.382, 7.631], [6.333, 0.287, 12.594], [0.458, 9.828, 7.788], [9.933, 0.17, 5.496], [6.855, 1.551, 10.053], [9.016, 1.282, 6.212], [4.789, 3.022, 11.282], [6.062, 6.858, 5.989], [0.116, 0.18, 10.141], [9.345, 1.273, 7.833], [4.539, 5.926, 8.055], [3.719, 7.577, 9.908], [2.402, 7.455, 7.524], [8.76, 0.095, 11.868], [9.585, 5.311, 5.322], [10.09, 0.945, 11.472], [10.115, 7.275, 12.009], [4.741, 8.423, 7.576], [1.963, 0.117, 14.939], [5.51, 0.288, 13.991], [5.104, 2.772, 8.678], [7.356, 9.804, 11.828], [5.697, 9.625, 5.499], [1.774, 3.389, 8.032], [0.142, 4.829, 11.721], [5.662, 4.224, 6.563], [5.618, 6.651, 11.597], [3.788, 7.325, 8.331], [6.909, 9.435, 10.29], [4.316, 4.559, 22.071], [7.816, 9.812, 22.089], [6.066, 1.895, 20.974], [7.816, 0.78, 20.697], [2.594, 7.586, 18.726], [4.053, 10.277, 17.183], [6.068, 8.518, 22.458], [4.317, 3.306, 20.486], [7.82, 8.561, 20.504], [0.594, 7.451, 16.92], [4.082, 5.233, 16.888], [6.064, 5.707, 22.504], [6.063, 0.461, 22.51], [9.202, 7.618, 14.34], [6.193, 2.058, 18.9], [2.292, 6.19, 17.164], [4.515, 8.396, 17.78], [6.018, 5.485, 16.23], [6.041, 7.359, 18.909], [4.316, 0.779, 20.689], [9.536, 6.03, 17.158], [0.777, 3.532, 18.377], [4.316, 9.814, 22.086], [0.816, 0.78, 20.69], [0.816, 4.561, 22.076], [7.813, 3.438, 18.323], [4.318, 8.559, 20.502], [5.98, 0.97, 17.184], [7.815, 4.559, 22.074], [0.582, 9.059, 13.46], [2.566, 0.464, 22.507], [7.884, 1.86, 16.981], [1.208, 10.395, 17.606], [7.949, 4.838, 16.587], [2.568, 7.149, 20.983], [9.563, 3.267, 22.449], [9.64, 2.118, 18.853], [0.735, 2.247, 16.788], [4.194, 3.717, 18.418], [0.636, 8.715, 18.413], [9.569, 8.52, 22.46], [7.742, 8.401, 18.472], [6.071, 4.515, 18.148], [8.21, 7.557, 16.728], [7.817, 6.035, 20.691], [9.565, 1.898, 20.978], [4.438, 2.24, 17.067], [9.568, 7.15, 20.984], [2.568, 5.708, 22.504], [9.312, 9.762, 18.196], [6.361, 9.703, 17.936], [9.534, 7.273, 18.903], [2.524, 2.207, 18.713], [2.567, 3.268, 22.442], [0.812, 3.307, 20.492], [9.567, 0.463, 22.511], [2.566, 1.896, 20.972], [7.816, 3.308, 20.489], [9.486, 4.625, 18.62], [9.566, 5.708, 22.504], [0.818, 6.032, 20.69], [0.724, 4.936, 16.795], [0.816, 8.558, 20.502], [9.752, 0.916, 17.134], [0.816, 9.814, 22.085], [6.067, 7.15, 20.982], [6.065, 3.266, 22.443], [2.587, 1.213, 16.769], [2.434, 4.77, 18.697], [5.694, 7.5, 16.379], [4.318, 6.032, 20.685], [2.566, 8.52, 22.456], [6.526, 0.172, 15.274], [2.797, 8.5, 14.313], [4.736, 1.739, 13.995], [3.218, 7.745, 16.261], [2.936, 2.814, 15.291], [7.186, 8.394, 15.077], [3.863, 4.055, 13.406], [-0.034, 7.588, 13.534], [1.101, 6.793, 14.092], [4.227, 3.097, 14.569], [9.795, 0.212, 15.218], [4.634, 9.484, 14.112]]}, "run_times": ["melt and quench of 2 cells with the learned potential PET-MAD, 64 runs (156 atoms): 1,892 to 5,159 s each on 4 vCPUs (AMD EPYC, Intel Xeon).", "r²SCAN relaxation in VASP, 128 runs (156 atoms): 728 to 9,802 s each on 16 vCPUs (AMD EPYC, Intel Xeon).", "HSE06 single point in VASP, 4 runs (156 atoms): 1,035 to 1,265 s each on 16 vCPUs (AMD EPYC, Intel Xeon)."]}